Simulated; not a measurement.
{"formula": "Ga7Se10", "space_group": "R32", "property": "point defect", "of": {"defect": "S on Se's site", "site": ["Se", "18f", 0.0557, 0.8648, 0.1311]}, "method": {"name": "r²SCAN+rVV10 supercell at one k-point, searched from several starting structures in PBEsol, corrected for its size, and set against HSE06's band edges", "program": "VASP 6.6.1, with our DFT code for the band edges and the permittivity, and pydefect 0.10.1 for the correction"}, "notes": ["An electron that might trap itself beside it wasn't sought. Only the nearest neighbours are listed, so longer bonds may be left out.", "The remaining notes are on the crystal's structure and ground state.", "The gap in r²SCAN+rVV10 is typically 20 to 30% too narrow, by our tests."], "caution": "Some of these results are doubtful; see the notes after them.", "values": {"stable_charges": null, "transition_levels": null, "formation_energy_with_fermi_level_at_valence_band_top_eV": null, "formation_energy_with_fermi_level_in_mid_gap_eV": null}, "structure": {"cell": {"a": 13.298, "c": 16.694}, "sites": [["Ga", "6c", 0, 0, 0.0733], ["Ga", "18f", 0.0047, 0.4179, 0.7494], ["Ga", "18f", 0.0794, 0.1938, 0.2713], ["Se", "6c", 0, 0, 0.3306], ["Se", "9d", 0.5861, 0, 0], ["Se", "9e", 0.1749, 0, 0.5], ["Se", "18f", 0.0311, 0.465, 0.393], ["Se", "18f", 0.0557, 0.8648, 0.1311]], "relaxed_in": "r²SCAN+rVV10", "starting_structure": "a guess, made by putting other elements into another crystal's structure, and relaxing or resizing it with learned potentials"}, "ground_state": {"method": "r²SCAN+rVV10", "program": "our DFT code", "energy_above_hull_meV_per_atom": 3, "magnetic_order": "none"}, "notes_on_the_results": {"notes": ["Charges from +2 to −2 were calculated, in a supercell of 68 atoms whose images lie 13.3 Å apart. There, at one mean-value k-point, away from Γ, VASP relaxed 18 defect structures with PBEsol, and then, with r²SCAN+rVV10, the best at each charge that the defect held. A relaxation stops, often at its first step in the second functional, once it is predicted to gain under 4 meV more in the first or 8 meV in the second, and that gain is counted. One that runs out of steps may have up to 50 meV left. The size correction (after Kumagai and Oba) uses a static permittivity of 9.0 to 11.2 by axis. Of three sites it is on the one that is lowest at a charge of 0, by 0.01 and 0.07 eV in PBEsol. Its other charges were started only there, and on another site its levels may differ. Of the five sites that Se has, only three were calculated.", "The band edges are HSE06's, by our DFT code, 2.6 eV apart. Aligned by the mean electrostatic potential, HSE06's valence-band top lies 0.31 eV below r²SCAN+rVV10's, and its conduction-band bottom 0.25 eV above r²SCAN+rVV10's, whose gap is 1.99 eV with the supercell's settings. Unless it is said below, a deep level stays put while those edges move, so its depth changes by that edge's shift.", "The defect's levels aren't settled, since at a charge of +2 the whole cell rearranged. Started from the same rearrangement, the perfect supercell gains nothing that matters in PBEsol, so the rearrangement is the defect's own, and reaches too far for this cell.", "The study goes on without counting those runs of the defect, so none of the numbers below is settled. That leaves no calculated state at a charge of +2, though one there may be stable. It may lie far lower, so any formation energy below may be far too high, and any charge beyond those that were calculated is a guess. The states that are counted give no level in the gap.", "At a charge of 0, it has 3 Ga at 2.32 to 2.36 Å, where Se had 3 Ga at 2.43 to 2.46 Å.", "Formation energy, not settled: 0.05 eV with the Fermi level in mid-gap (0.05 eV at the valence-band top and 0.05 eV at the conduction-band bottom), under the conditions of growth that favour the defect most, with chemical potentials, counted from the elements at 0 K, of −0.97 eV for S and −0.77 eV for Se, in equilibrium with solid Ga₂Se₃ from the Materials Project and solid Ga₂S₃ from the Materials Project. These energies put the crystal 3 meV per atom above its competing phases of other formulas, which is within the functional's error, so it is taken as level with them, which narrows the chemical potentials' range or fixes them.", "At a charge of +2 at least one starting structure didn't settle, or rearranged the whole cell, and is left out.", "These further numbers aren't settled. A state at a charge of +2 isn't counted, since the whole cell rearranged. If it is counted, then by r²SCAN+rVV10's own states, at +2, 0 and −2, (+2/0) lies 0.25 eV above the valence-band top."], "on_the_method": {"known_error": "This sort of defect wasn't checked systematically, but donors' levels deeper than 0.1 eV were 0.4 eV from measured ones on average, and anion vacancies' 0.6 eV; formation energies were 0.5 eV off for Schottky and Frenkel pairs, nearly all in halides, and a like calculation of neutral oxygen vacancies was 0.8 eV off."}}, "run_times": {"this_property": ["Our DFT code, r²SCAN single point (34 atoms, 3×3×3 k-mesh): 56 s on 4 vCPUs (AMD EPYC).", "Our DFT code, r²SCAN single point (34 atoms, 54 k-points): 32 s on 16 vCPUs (AMD EPYC).", "Our DFT code, r²SCAN single point with band energies, 2 runs (34 atoms, 3×3×3 k-mesh): 30 s (bands at 11 k-points) and 41 s (bands at 25 k-points) on 16 vCPUs (AMD EPYC).", "Our DFT code, HSE06 single point with band energies (34 atoms, 2×2×2 k-mesh, bands at 3 k-points): 4.3 min on 32 vCPUs (AMD EPYC).", "Our DFT code, r²SCAN single point with band energies (34 atoms, 3×3×3 k-mesh, bands at 4 k-points): 23 s on 16 vCPUs (AMD EPYC).", "Our DFT code, r²SCAN DFPT Γ-point phonons, permittivity and Born charges with their ground state (34 atoms, 3×3×3 k-mesh, further k-points of its own for the field's response): 6.1 min on 16 vCPUs (AMD EPYC).", "pydefect, finite-size charge corrections, 15 runs: 2 to 3 s each on 4 vCPUs, summing to 31 s.", "Its runs, timed or not, include those on the perfect crystal, and any on an element, but not those behind its hull of competing phases."]}}